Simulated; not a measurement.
{"formula": "NaY2TaO6", "space_group": "R3", "property": "band gap", "method": {"name": "HSE06, without phonons or spin–orbit coupling, but for the values that name the coupling", "program": "dft"}, "notes": ["HSE06's band edges were sought on its k-mesh, at points where the ground state's bands lie at or near their edges, and where its own levels pointed to a narrower gap. So a place that symmetry doesn't fix is usually taken from those bands, and is only rough.", "The change that spin–orbit coupling makes to the gap is from HSE06 made self-consistent with it.", "Coordinates of k are in the reciprocal axes of the conventional cell."], "structure": {"cell": {"a": 5.63, "c": 14.845}, "sites": [["Na", "3a", 0, 0, 0], ["Y", "3a", 0, 0, 0.2209], ["Y", "3a", 0, 0, 0.724], ["Ta", "3a", 0, 0, 0.5163], ["O", "9b", 0.0427, 0.3465, 0.1204], ["O", "9b", 0.0685, 0.6786, 0.2749]], "relaxed_in": "r²SCAN", "starting_structure": "a calculated one from the Alexandria database"}, "values": {"band_gap_eV": 6.18, "gap_type": "indirect", "valence_top_at": "near k = (0.03, 0.25, 1.44)", "conduction_bottom_at": "zone-boundary point k = (0, 0.5, 1)", "least_direct_gap_eV": 6.21, "least_direct_gap_at": "zone-boundary point k = (0, 0.5, 1)", "band_gap_with_spin_orbit_eV": 6.13, "gap_type_with_spin_orbit": "indirect, but nearly direct", "least_direct_gap_with_spin_orbit_eV": 6.15}, "ground_state": {"method": "r²SCAN", "program": "dft", "energy_above_hull_meV_per_atom": 46, "band_gap_eV": 5.03, "band_gap_with_spin_orbit_eV": 4.98, "magnetic_order": "none"}, "notes_on_the_results": {"notes": ["The remaining notes are on the crystal's structure and ground state.", "Another structure of this formula, one built by analogy with a form of NaLa₂TaO₆, in space group P2_1/c, lies 14 meV per atom below the crystal."], "on_the_method": {"known_error": "In our tests on 35 oxides of early transition metals to which it gave over 4 eV, HSE06's gap was always wider than the measured one, mostly an edge of absorption, by 1.0 eV on average."}}, "run_times": {"this_property": ["HSE06 single point with band energies, 2 runs (10 atoms): 9 s (50 k-points, bands at 5 k-points) and 19 s (3×3×3 k-mesh, bands at 4 k-points) on 16 vCPUs.", "HSE06+SOC single point with band energies (10 atoms, 3×3×3 k-mesh, bands at 4 k-points): 2.5 min on 16 vCPUs (Intel Xeon).", "Together these used 48 vCPU-minutes."]}}